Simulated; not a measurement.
{"formula": "YBO3", "space_group": "Pnma", "property": "orbital make-up of the electronic states", "method": {"name": "r²SCAN, with Löwdin's projections of the states", "program": "our DFT code", "known_error": "In our tests on 61 crystals, our DFT code and VASP agreed within 0.05 eV on a centre and 1 point on a share nine times in ten, but another choice of orbitals often changes a share by 10 to 60% of itself, and typically moves a centre by 0.1 eV, or by 0.3 for an early metal's d and 0.7 for a metal's p."}, "notes": ["Our DFT code projects the states on free atoms' orbitals, made orthogonal by Löwdin's method, and our own script averages over energy, so counts and shares are approximate.", "A shell's centre is the mean energy of the middle 80% of its filled states, over all its element's atoms, and its marks are the means around their 10% and 90% points. Its count includes its share of the bonds, so a formally empty shell has one too.", "What a shell has below the lowest energy that is counted, as in the 2s bands of N, O and F, is left out, so its count can be short.", "Energies are from the valence-band top, and states are counted down to −12 eV. A shell may have gaps between its marks, so its centre is a mean and needn't be a level. Weight in a distant band can pull a mark far out, and the centre too.", "The shares of the highest filled and the lowest empty state are means over any states that are degenerate with them. Those within 0.3 eV can differ, since a flatter band nearby can outweigh that state.", "The rest of the states lies in shells that aren't named, such as most elements' outer s, or in no orbital, as between the atoms. At the lowest empty state it is so large that the named shells are a poor description. Most metals' empty p shells aren't projected on, so their neighbours' counts and shares take in part of that weight.", "The d shell of Y is wide enough to take in part of the neighbours' states, so its weight in the filled states can be too high.", "The remaining notes are on the crystal's structure and ground state.", "The gap in r²SCAN is typically 20 to 30% too narrow, by our tests."], "values": {"filled_shells": {"Y 4d": {"electrons_per_atom": 1.1, "centre_eV": -3.17, "lower_mark_eV": -5.6, "upper_mark_eV": -1.1}, "B 2p": {"electrons_per_atom": 1.0, "centre_eV": -4.39, "lower_mark_eV": -5.1, "upper_mark_eV": -3.1}, "O 2p": {"electrons_per_atom": 4.9, "centre_eV": -2.67, "lower_mark_eV": -5.4, "upper_mark_eV": -0.7}}, "shares_within_0.3_eV_of_the_valence_band_top_percent": {"O 2p": 96, "Y 4d": 2, "the rest": 1}, "shares_within_0.3_eV_of_the_conduction_band_bottom_percent": {"Y 4d": 73, "B 2p": 4, "O 2p": 4, "the rest": 18}, "shares_of_the_highest_filled_state_percent": {"O 2p": 99, "the rest": 1}, "shares_of_the_lowest_empty_state_percent": {"Y 4d": 27, "B 2p": 9, "O 2p": 2, "the rest": 62}}, "structure": {"cell": {"a": 6.447, "b": 8.387, "c": 4.44}, "sites": [["Y", "4a", 0, 0, 0], ["B", "4c", 0.1322, 0.25, 0.4711], ["O", "4c", 0.0322, 0.25, 0.1991], ["O", "8d", 0.1806, 0.1059, 0.6046]], "relaxed_in": "r²SCAN", "starting_structure": "a calculated one from the Materials Project"}, "ground_state": {"method": "r²SCAN", "program": "our DFT code", "energy_above_hull_meV_per_atom": 44, "magnetic_order": "none"}, "notes_on_the_results": {"notes": ["The remaining notes are on the crystal's structure and ground state.", "The crystal lies 44 meV per atom above another structure of this formula, one from the Materials Project in space group Cmcm."]}, "run_times": {"this_property": ["Our DFT code, r²SCAN single point with density of states (20 atoms, 72 k-points, 819-point k-mesh for the density of states): 32 s on 16 vCPUs (Intel Xeon)."]}}